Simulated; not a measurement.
{"formula": "Sc6Ru5Cu", "space_group": "Immm", "property": "plasma frequency and Fermi velocity", "method": {"name": "r²SCAN", "program": "The DFT code and BoltzTraP2 26.3.1", "known_error": "In our tests on 28 metals, its plasma frequencies missed the measured ones by 13% in the median and were mostly too high, most of all in the magnets Fe and FeSn, at 1.7 and 2.6 times the measured."}, "notes": ["BoltzTraP2 interpolated the bands from 1178 irreducible k-points. The sums over the Fermi surface are at 300 K, without spin–orbit coupling. The plasma frequency is Drude's, unscreened. All electrons are taken to have one mean free path λ, which isn't calculated. Correlations that make electrons heavier are left out."], "structure": {"cell": {"a": 4.525, "b": 6.418, "c": 13.515}, "sites": [["Sc", "4g", 0, 0.242, 0], ["Sc", "8l", 0, 0.2544, 0.3305], ["Ru", "2b", 0, 0.5, 0.5], ["Ru", "4i", 0, 0, 0.1668], ["Ru", "4j", 0.5, 0, 0.3368], ["Cu", "2c", 0.5, 0.5, 0]], "relaxed_in": "r²SCAN", "starting_structure": "a calculated one from the Alexandria database"}, "values": {"plasma_frequency_eV": 5.26, "rms_fermi_velocity_1e5_m_per_s": 5.81, "resistivity_times_mean_free_path_1e-16_ohm_m2": 11.0, "lowest_plasma_frequency_eV": 5.23, "highest_plasma_frequency_eV": 5.31, "resistivity_times_mean_free_path_along_best_axis_1e-16_ohm_m2": 10.7, "resistivity_times_mean_free_path_along_worst_axis_1e-16_ohm_m2": 11.3}, "ground_state": {"method": "r²SCAN", "program": "dft", "energy_above_hull_meV_per_atom": 0, "magnetic_order": "none"}, "notes_on_the_results": {"notes": ["The plasma frequency is 5.31 eV along b, 5.24 along a and 5.23 along c, with a root mean square of 5.26. On their own k-mesh, these sums have 0.51 states per eV and atom at the Fermi level.", "The resistivity times λ is 10.7 × 10⁻¹⁶ Ω m² along a, 11.0 along c and 11.3 along b, with a harmonic mean of 11.0."]}, "run_times": {"this_property": ["r²SCAN single point with band energies, 8 runs (12 atoms, 240 k-points): from 11 s (bands at 77 k-points) to 24 s (bands at 320 k-points) on 16 vCPUs (AMD EPYC), summing to 2.6 min.", "BoltzTraP2, band interpolation and Boltzmann transport, 4 runs (12 atoms, 8 bands): from 5 s (77 irreducible k-points) to 13 s (1,178 irreducible k-points) on 4 vCPUs (AMD EPYC), summing to 30 s.", "Together these used 44 vCPU-minutes."]}}